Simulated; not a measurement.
{"formula": "CrO(PO4)", "space_group": "P-1", "property": "Bader charges", "method": {"name": "r²SCAN+U+rVV10 (U = 1 eV on Cr), with Bader's analysis of the density", "program": "our DFT code", "known_error": "In our tests on over 100 crystals, our DFT code's and VASP's mean charges of an element differed by 0.01 e in the median, and by about 0.3 e at most, in perchlorates, where our DFT code's match a calculation with all the electrons."}, "notes": ["Sites are numbered by element in the order of the structure's list, and are given only where an element's atoms differ by 0.05 e or more.", "A Bader charge is not an oxidation state: in a salt it's usually smaller, and in an alloy it also counts how the atoms share the space.", "Our own script averages the atoms' charges, and gives any maximum of the density on a bond between two like atoms of a non-metal or metalloid to those atoms.", "The remaining notes are on the crystal's structure and ground state.", "r²SCAN+U+rVV10 can choose the wrong magnetic order, or give one to a crystal that really has none."], "caution": "The crystal's structure or ground state is in some doubt; see the notes after the results.", "values": {"mean_charges_e": {"Cr": 2.21, "P": 3.9, "O": -1.22}, "charges_of_unlike_sites_e": {"O1": -1.43, "O2": -1.43, "O3": -1.28, "O4": -0.64, "O5": -1.38, "O6": -1.33, "O7": -1.34, "O8": -0.55, "O9": -1.39, "O10": -1.45}, "mean_basin_volumes_Å3": {"Cr": 7.0, "P": 2.8, "O": 15.1}}, "structure": {"cell": {"a": 5.147, "b": 8.042, "c": 8.753, "alpha": 106.23, "beta": 98.92, "gamma": 90.89}, "sites": [["Cr", "2i", 0.183, 0.2833, 0.4454], ["Cr", "2i", 0.2799, 0.7774, 0.0733], ["P", "2i", 0.1951, -0.0043, 0.8056], ["P", "2i", 0.2719, 0.4226, 0.1533], ["O", "2i", 0.0155, 0.6288, 0.9155], ["O", "2i", 0.0274, 0.8846, 0.2032], ["O", "2i", 0.1202, 0.821, 0.6629], ["O", "2i", 0.1411, 0.4161, 0.6071], ["O", "2i", 0.2325, 0.9469, 0.9636], ["O", "2i", 0.3322, 0.382, 0.3206], ["O", "2i", 0.32, 0.6205, 0.1944], ["O", "2i", 0.37, 0.1476, 0.4864], ["O", "2i", 0.452, 0.0666, 0.7774], ["O", "2i", 0.4589, 0.3264, 0.0487]], "relaxed_in": "r²SCAN+U+rVV10 (U = 1 eV on Cr)", "starting_structure": "a calculated one from the Alexandria database"}, "ground_state": {"method": "r²SCAN+U+rVV10", "program": "our DFT code", "energy_above_hull_meV_per_atom": 86, "magnetic_order": "ferromagnetic", "kind_of_order_is_decided_in_this_method": false}, "notes_on_the_results": {"notes": ["The remaining notes are on the crystal's structure and ground state.", "The crystal's relaxation moved far from the starting structure.", "Another structure of this formula, one from the Materials Project in space group P4/n, lies 49 meV per atom below the crystal.", "The magnetic order is undecided, since the lowest states are too close to rank with confidence.", "In our tests on oxides of tetravalent or pentavalent Cr, so narrow a gap in r²SCAN with a U was typically a quarter of HSE06's. So it may be several times too narrow, though the only one that we could set against measurement was too wide."]}, "run_times": {"this_property": ["Our DFT code, r²SCAN+U+rVV10 single point with Bader charges (28 atoms, 128 k-points, spin-polarised): 55 s on 16 vCPUs (AMD EPYC)."]}}